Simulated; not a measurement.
{"material": "amorphous SiO₂/largely crystalline HfO₂ with an oxide layer of 75% Ca and 25% Sn", "family": "dipole layers between amorphous silica and largely crystalline hafnia", "design": {"dopant": "Sn", "codopant": "Ca", "share": 75}, "added_cations_1e14_per_cm2": {"Ca": 5.44, "Sn": 1.81}, "method": "Learned potentials made this structure. NEP89 quenched the two films, and PET-MAD relaxed them, and then, with every mass set to 25 u, melted the middle of the stack at 5000 K, held it at 3200 K for 4.5 ps, cooled it to 1400 K in 9 ps and then to 100 K, and relaxed it. r²SCAN at 500 eV (PAW, Γ point, dipole correction) then relaxed it for up to 12 steps, towards 0.12 eV/Å. Atoms tagged 0 stayed where the potentials put them, and those tagged 2 moved as one body. The undoped stacks' and crystalline oxides' values were calculated beforehand in the DFT code, with the same PAW files. A threshold shift is the vacuum step of a blank, which is the same stack with a layer of HfO₂, less this stack's.", "check_against_measurements": "This method missed its check: for six elements, differences between mean shifts were 0.32 V off, where 0.25 was allowed and predicting no change gives 0.44. That supports a large change's direction, and not its size. The other quantities are unchecked. No measured shift was compared for Ca. No measured shift was compared for Sn.", "limits": "There is no silicon channel, gate metal or fixed charge, and the layer was put at the interface by hand. The potentials have no explicit long-range electrostatics. PET-MAD's energies favour large dipoles more than r²SCAN's do, so it probably exaggerates differences between layers. The slab's free faces can set its gap. The melt's height is fixed by an assumed volume for each oxide, which the added thickness mostly repeats.", "note": "This is one small glass. Its step scatters from glass to glass by 0.6 to 1.2 V, depending on the layer, so only the mean of many is a prediction. A state's shares are as the DFT code divides it among the atoms, and another division would give other shares.", "zero_of_the_shifts": "The blank only adds HfO₂ to HfO₂, which should shift nothing, yet its vacuum step lies 0.26 ± 0.05 V from that of the stack with no layer, for an unknown cause. So the zero of these shifts is unsure by about that much, and those from the blank were mostly more negative than the measured ones.", "threshold_shift_of_all_cells_V": {"mean": -0.666, "standard_error": 0.08, "cells": 123, "mean_from_the_stack_with_no_layer": -0.394}, "r2SCAN": {"vacuum_step_hafnia_less_silica_eV": -0.202, "slab_gap_eV": 3.533, "highest_filled_state_shares": {"O": 0.95, "Si": 0.0, "Hf": 0.04, "Ca": 0.0, "Sn": 0.0}, "lowest_empty_state_shares": {"O": 0.6, "Si": 0.09, "Hf": 0.01, "Ca": 0.03, "Sn": 0.27}, "threshold_shift_V": -1.623, "largest_force_left_eV_per_angstrom": 0.083, "dopants": {"Ca": {"effective_coordination_number": 4.14, "oxygen_bond_angstrom": 2.312, "share_of_its_oxygens_on_Si": 0.62, "share_of_its_oxygens_on_Hf": 0.46}, "Sn": {"effective_coordination_number": 4.84, "oxygen_bond_angstrom": 2.032, "share_of_its_oxygens_on_Si": 0.6, "share_of_its_oxygens_on_Hf": 0.4}}, "Si_O_Si_bridges": 39, "oxygens_on_one_Si": 18, "O_O_bonds": 0}, "structure_from_the_learned_potentials": {"cell_angstrom": [10.5, 10.5, 29.0], "elements": "O Si O O O O O O Si Si O O O Si O O O Si O O Si O O O Si Si O Si Si Si Si O O O O O O Si Si O Si O Si O O O O O Si Si O O O Si O O O Si O O Si O Si O O Si Si O O O O O Hf O O O Hf O O O O O O O O O Hf O Hf O O O O O O O Hf O O O O O Hf O Hf O O O Hf O Hf Hf Hf O O O Hf O Hf Hf O O O Hf Hf O Hf O Hf O O Hf O O O Hf O Hf Hf Hf O Hf O O O O O Ca Sn Ca Ca O Sn O Ca O Ca O O O Ca O", "tags": "110000110001111101010001101100011000100010010101110001001001010101101000212111222211222212122122111221111212222212121111211221222122111112122111111111111111111111", "positions_angstrom": [[8.355, 2.737, 11.83], [0.677, 1.329, 9.449], [7.84, 9.416, 5.82], [8.157, 5.403, 7.61], [1.144, 0.239, 6.067], [3.814, 4.537, 5.808], [7.418, 8.993, 10.373], [7.196, 0.884, 9.581], [5.002, 1.686, 6.343], [2.759, 5.348, 6.77], [5.724, 2.92, 5.597], [4.731, 4.23, 17.483], [5.02, 10.231, 10.338], [10.284, 4.1, 14.116], [6.364, 5.81, 12.412], [6.541, 5.811, 19.563], [7.448, 3.324, 9.118], [9.537, 3.528, 11.146], [1.737, 1.59, 8.189], [2.047, 8.366, 14.611], [8.158, 5.497, 5.982], [0.932, 2.723, 5.869], [3.029, 6.828, 6.189], [9.17, 4.817, 10.111], [10.468, 7.538, 11.68], [9.995, 9.21, 8.873], [10.147, 8.481, 10.326], [2.119, 1.468, 12.113], [6.322, 9.556, 6.386], [4.019, 7.942, 6.804], [8.679, 4.283, 8.66], [5.32, 5.727, 10.144], [1.376, 6.664, 11.569], [1.177, 5.092, 6.669], [6.14, 9.698, 8.004], [0.122, 8.522, 5.824], [9.192, 6.762, 12.112], [4.744, 5.787, 8.666], [5.435, 4.437, 6.051], [9.903, 0.354, 8.922], [4.917, 6.117, 11.797], [5.652, 0.36, 5.726], [0.051, 3.935, 6.447], [4.397, 7.606, 11.836], [9.838, 3.474, 7.842], [5.268, 2.359, 10.486], [8.956, 8.503, 7.86], [2.134, 3.03, 11.853], [0.374, 8.467, 14.487], [6.292, 2.202, 9.224], [4.578, 7.365, 8.241], [5.369, 8.294, 5.972], [9.338, 4.465, 5.493], [3.079, 7.851, 15.816], [8.583, 6.984, 5.582], [2.973, 9.179, 6.714], [10.434, 2.592, 10.164], [1.333, 9.26, 6.671], [5.412, 1.902, 7.888], [1.454, 0.694, 10.757], [9.041, 8.372, 6.238], [10.097, 7.248, 15.136], [1.845, 1.586, 6.569], [10.353, 4.2, 12.391], [5.596, 4.886, 7.613], [5.096, 0.984, 11.429], [6.417, 9.909, 9.565], [3.397, 1.702, 6.16], [0.358, 8.674, 12.825], [3.217, 5.222, 8.353], [0.969, 8.95, 8.228], [6.674, 5.241, 5.352], [6.536, 7.871, 23.221], [4.793, 1.551, 17.465], [10.492, 6.132, 23.594], [1.249, 4.784, 14.302], [10.084, 7.813, 19.478], [6.517, 3.144, 19.109], [2.434, 9.629, 23.642], [5.239, 9.62, 23.591], [2.752, 4.373, 21.818], [0.033, 4.384, 21.631], [3.951, 8.886, 19.598], [6.307, 9.479, 18.704], [2.434, 6.123, 23.636], [8.008, 0.874, 21.83], [6.534, 0.872, 23.218], [7.68, 9.625, 23.648], [0.757, 1.183, 15.409], [0.039, 0.875, 21.634], [3.802, 9.23, 16.349], [10.484, 2.636, 23.585], [2.758, 0.874, 21.826], [2.697, 0.519, 18.603], [5.289, 7.865, 21.633], [8.011, 7.878, 21.837], [8.916, 6.085, 16.367], [4.081, 6.758, 15.162], [9.184, 7.666, 17.73], [5.282, 4.37, 21.625], [2.428, 2.628, 23.636], [10.28, 9.847, 15.096], [4.417, 10.148, 17.963], [9.355, 9.748, 19.886], [2.958, 2.544, 18.073], [0.041, 7.89, 21.642], [10.142, 2.577, 14.632], [8.005, 4.38, 21.825], [3.872, 6.122, 22.108], [7.675, 2.625, 23.636], [9.123, 6.128, 22.121], [1.285, 4.377, 23.214], [2.673, 7.344, 18.872], [5.288, 0.867, 21.63], [1.503, 0.882, 13.476], [5.237, 6.116, 23.586], [5.722, 7.674, 19.496], [8.976, 4.824, 14.672], [0.686, 4.393, 19.476], [8.122, 4.482, 19.192], [5.233, 2.623, 23.584], [1.144, 6.41, 19.703], [2.529, 4.504, 18.671], [1.29, 7.878, 23.224], [1.285, 0.877, 23.219], [4.017, 6.256, 20.078], [3.874, 9.624, 22.113], [7.68, 6.121, 23.646], [9.118, 2.629, 22.111], [4.799, 7.064, 17.835], [10.49, 9.636, 23.605], [3.869, 2.624, 22.107], [3.983, 2.726, 19.991], [2.157, 7.244, 16.986], [7.132, 6.811, 15.986], [6.384, 2.853, 16.982], [9.938, 4.823, 17.996], [6.53, 4.372, 23.213], [0.708, 0.43, 19.213], [9.127, 9.628, 22.125], [2.759, 7.876, 21.83], [4.84, 4.447, 19.492], [7.601, 4.546, 17.244], [9.128, 6.076, 20.097], [1.274, 8.902, 19.132], [1.196, 2.421, 19.247], [0.017, 0.573, 17.402], [8.67, 9.781, 16.875], [1.948, 4.92, 12.446], [2.85, 8.922, 12.359], [7.564, 6.801, 10.785], [5.957, 3.982, 15.284], [5.452, 5.777, 16.233], [2.155, 2.173, 16.299], [7.402, 1.027, 19.496], [3.634, 0.831, 12.134], [7.074, 3.991, 13.387], [7.553, 1.281, 17.138], [3.866, 5.016, 12.326], [9.082, 2.853, 19.984], [8.246, 0.44, 11.687], [6.283, 0.864, 12.465]]}, "structure_after_r2SCAN": {"cell_angstrom": [10.5, 10.5, 29.0], "elements": "O Si O O O O O O Si Si O O O Si O O O Si O O Si O O O Si Si O Si Si Si Si O O O O O O Si Si O Si O Si O O O O O Si Si O O O Si O O O Si O O Si O Si O O Si Si O O O O O Hf O O O Hf O O O O O O O O O Hf O Hf O O O O O O O Hf O O O O O Hf O Hf O O O Hf O Hf Hf Hf O O O Hf O Hf Hf O O O Hf Hf O Hf O Hf O O Hf O O O Hf O Hf Hf Hf O Hf O O O O O Ca Sn Ca Ca O Sn O Ca O Ca O O O Ca O", "tags": "110000110001111101010001101100011000100010010101110001001001010101101000212111222211222212122122111221111212222212121111211221222122111112122111111111111111111111", "positions_angstrom": [[8.341, 2.932, 11.87], [0.671, 1.34, 9.432], [7.84, 9.416, 5.82], [8.157, 5.403, 7.61], [1.144, 0.239, 6.067], [3.814, 4.537, 5.808], [7.422, 9.082, 10.37], [7.186, 0.926, 9.571], [5.002, 1.686, 6.343], [2.759, 5.348, 6.77], [5.724, 2.92, 5.597], [4.905, 4.761, 17.16], [4.985, 10.325, 10.308], [10.476, 4.324, 14.075], [6.407, 6.365, 12.272], [6.76, 6.396, 19.319], [7.448, 3.324, 9.118], [9.583, 3.587, 11.156], [1.737, 1.59, 8.189], [2.28, 8.859, 14.245], [8.158, 5.497, 5.982], [0.932, 2.723, 5.869], [3.029, 6.828, 6.189], [9.225, 4.84, 10.075], [10.465, 7.567, 11.673], [9.995, 9.21, 8.873], [10.073, 8.391, 10.258], [2.185, 1.714, 11.94], [6.322, 9.556, 6.386], [4.019, 7.942, 6.804], [8.679, 4.283, 8.66], [5.395, 5.694, 10.1], [1.377, 6.736, 11.498], [1.177, 5.092, 6.669], [6.14, 9.698, 8.004], [0.122, 8.522, 5.824], [9.204, 6.753, 12.1], [4.744, 5.787, 8.666], [5.435, 4.437, 6.051], [9.903, 0.354, 8.922], [4.946, 6.357, 11.643], [5.652, 0.36, 5.726], [0.051, 3.935, 6.447], [4.229, 7.724, 11.359], [9.838, 3.474, 7.842], [5.283, 2.426, 10.483], [8.956, 8.503, 7.86], [2.292, 3.233, 11.446], [0.602, 8.832, 14.28], [6.278, 2.235, 9.221], [4.578, 7.365, 8.241], [5.369, 8.294, 5.972], [9.338, 4.465, 5.493], [3.353, 8.391, 15.451], [8.583, 6.984, 5.582], [2.973, 9.179, 6.714], [10.374, 2.54, 10.191], [1.333, 9.26, 6.671], [5.412, 1.902, 7.888], [1.559, 0.748, 10.675], [9.041, 8.372, 6.238], [10.484, 7.539, 14.933], [1.845, 1.586, 6.569], [10.486, 4.248, 12.34], [5.596, 4.886, 7.613], [5.114, 1.065, 11.429], [6.396, 9.966, 9.569], [3.397, 1.702, 6.16], [0.368, 8.864, 12.621], [3.217, 5.222, 8.353], [0.969, 8.95, 8.228], [6.674, 5.241, 5.352], [6.783, 8.456, 22.885], [5.008, 2.112, 17.136], [10.739, 6.718, 23.259], [1.489, 4.889, 14.163], [10.319, 8.385, 19.158], [6.718, 3.711, 18.809], [2.681, 10.214, 23.306], [5.486, 10.205, 23.255], [3.0, 4.958, 21.482], [0.28, 4.969, 21.296], [4.189, 9.421, 19.209], [6.538, 10.043, 18.33], [2.682, 6.708, 23.3], [8.256, 1.459, 21.494], [6.782, 1.457, 22.882], [7.928, 10.21, 23.312], [0.914, 1.533, 15.292], [0.286, 1.46, 21.299], [4.031, 9.787, 15.993], [10.732, 3.221, 23.25], [3.005, 1.459, 21.491], [2.932, 1.076, 18.314], [5.536, 8.45, 21.297], [8.258, 8.463, 21.501], [9.135, 6.609, 16.131], [4.373, 7.314, 14.809], [9.34, 8.225, 17.442], [5.529, 4.955, 21.289], [2.676, 3.213, 23.301], [10.459, 10.172, 14.906], [4.625, 10.718, 17.612], [9.589, 10.31, 19.588], [3.164, 3.115, 17.736], [0.288, 8.475, 21.306], [10.162, 2.877, 14.686], [8.252, 4.965, 21.489], [4.12, 6.708, 21.772], [7.923, 3.21, 23.3], [9.37, 6.713, 21.785], [1.532, 4.962, 22.879], [2.891, 7.884, 18.513], [5.535, 1.452, 21.294], [1.415, 1.362, 13.274], [5.485, 6.701, 23.251], [5.95, 8.246, 19.159], [9.264, 5.217, 14.572], [0.877, 4.95, 19.145], [8.306, 5.06, 18.92], [5.481, 3.208, 23.248], [1.353, 6.968, 19.339], [2.694, 5.069, 18.303], [1.538, 8.463, 22.889], [1.532, 1.462, 22.884], [4.232, 6.835, 19.734], [4.121, 10.209, 21.778], [7.928, 6.706, 23.31], [9.365, 3.214, 21.776], [5.095, 7.569, 17.483], [10.738, 10.221, 23.27], [4.116, 3.209, 21.771], [4.184, 3.316, 19.653], [2.428, 7.783, 16.617], [7.396, 7.325, 15.515], [6.576, 3.403, 16.68], [10.089, 5.348, 17.672], [6.778, 4.958, 22.877], [0.947, 0.98, 18.963], [9.374, 10.214, 21.79], [3.006, 8.461, 21.494], [5.057, 5.025, 19.157], [7.683, 5.214, 16.995], [9.379, 6.637, 19.763], [1.508, 9.446, 18.779], [1.392, 2.975, 18.894], [0.162, 1.033, 17.183], [8.727, 10.31, 16.655], [2.104, 5.03, 12.296], [2.807, 9.145, 11.874], [7.702, 6.938, 10.578], [6.183, 4.511, 14.975], [5.724, 6.316, 15.914], [2.365, 2.582, 15.994], [7.597, 1.615, 19.208], [3.646, 1.001, 12.118], [7.473, 4.759, 13.251], [7.76, 1.864, 16.872], [4.012, 5.238, 12.348], [9.31, 3.436, 19.663], [8.261, 0.61, 11.722], [6.292, 0.826, 12.436]]}, "run_times": ["melt and quench of 2 cells with the learned potential PET-MAD, 64 runs (162 atoms): 1,901 to 6,134 s each on 4 vCPUs (AMD EPYC, Intel Xeon).", "r²SCAN relaxation, 128 runs (162 atoms): 123 to 1,045 s each on 16 vCPUs (AMD EPYC, Intel Xeon).", "HSE06 single point, 4 runs (162 atoms): 644 to 1,051 s each on 16 vCPUs (Intel Xeon)."]}